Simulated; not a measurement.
{"formula": "Y8P3OSe4", "space_group": "R-3m", "property": "relaxed structure and formation energy", "method": {"name": "r²SCAN", "program": "dft", "known_error": "On compounds other than oxides and halides in our tests, it missed measured formation enthalpies by 0.06 eV per atom and volumes by 1.6% on average. Its competing phases and elements may have used any of our builds. Put on one zero, their energies agreed within 0.13 meV per atom in nine of ten, but about one magnetic run in fifty ended in another state."}, "notes": ["A learned potential took the relaxation's first steps, and DFT finished it. No distortion of lower symmetry was looked for, except any that an order of spins or orbitals brings, so the crystal may be unstable against one.", "The hull is built from a list of measured and predicted phases of these elements, in the same method. Most of those were relaxed by a learned potential and then loosely by DFT, which in a few left the potential's cell as it was.", "In our tests the cohesive energies of 22 transition metals missed by 0.4 eV per atom on average, and a compound carries its elements' errors in proportion.", "The states at the Fermi level are averaged over about 0.1 eV.", "A label such as Y1 counts that element's sites, in the structure's order.", "Our list of phases has no other structure of this formula, so none was compared."], "values": {"formation_energy_eV_per_atom": -2.097, "energy_above_hull_meV_per_atom": 101, "cohesive_energy_eV_per_atom": 5.6, "band_gap_eV": 0.0, "states_at_fermi_level_per_eV_per_atom": 0.31, "unenhanced_sommerfeld_coefficient_mJ_per_K2_per_mol_of_atoms": 0.72, "density_g_per_cm3": 5.28, "volume_Å3_per_atom": 22.32, "magnetic_order": "none", "dimensions_of_bonding": 3, "is_polar": false, "nearest_neighbours_Å": {"Y–O": 2.63, "Y–P": 2.73, "Y–Se": 2.91}, "neighbours": {"Y1": "3 P at 2.73 Å and 3 Se at 2.91 Å [YP₃Se₃ octahedron, angles 85 to 92°]", "Y2": "1 O at 2.63 Å, 2 P at 2.73 Å and 3 Se (2 at 2.92 and 1 at 3.00 Å) [YOP₂Se₃ octahedron, angles 83 to 94°]", "P": "6 Y at 2.73 Å", "O": "6 Y at 2.63 Å", "Se1": "6 Y at 3.00 Å", "Se2": "6 Y (2 at 2.91 and 4 at 2.92 Å)"}, "shortest_distances_of_other_pairs_Å": {"Y–Y": 3.64}, "lowest_mixture_of_other_formulas": [{"formula": "Y2PSe", "space_group": "R-3m", "share_of_atoms": 0.688, "formation_energy_eV_per_atom": -2.048, "structure_is_by_analogy": true}, {"formula": "Y2O2Se", "space_group": "P-3m1", "share_of_atoms": 0.156, "formation_energy_eV_per_atom": -3.421, "structure_is_from": "the Materials Project"}, {"formula": "Y4PSe3", "space_group": "Cmmm", "share_of_atoms": 0.125, "formation_energy_eV_per_atom": -2.047, "structure_is_from": "Alexandria"}, {"formula": "Y", "share_of_atoms": 0.031}], "energy_above_that_mixture_meV_per_atom": 101}, "structure": {"cell": {"a": 7.878, "c": 19.931}, "sites": [["Y", "6c", 0, 0, 0.2424], ["Y", "18h", 0.161, 0.839, 0.5728], ["P", "9d", 0.5, 0, 0.5], ["O", "3b", 0, 0, 0.5], ["Se", "3a", 0, 0, 0], ["Se", "9e", 0.5, 0, 0]], "relaxed_in": "r²SCAN", "before_relaxation": {"source": "a calculated one from the Alexandria database", "space_group": "R-3m", "cell": {"a": 7.898, "c": 20.005}, "sites": [["Y", "6c", 0, 0, 0.2424], ["Y", "18h", 0.1611, 0.8389, 0.5728], ["P", "9d", 0.5, 0, 0.5], ["O", "3b", 0, 0, 0.5], ["Se", "3a", 0, 0, 0], ["Se", "9e", 0.5, 0, 0]]}}, "notes_on_the_results": {"notes": ["Through its 3 P and 3 Se, Y1 shares edges with 12 Y, and corners with 6 Y (Y–P/Se–Y 180°). Through its 2 P, 1 O and 3 Se, Y2 shares edges with 12 Y, and corners with 6 Y (Y–O/P/Se–Y 180°).", "The formation energy is relative to hcp Y (ferromagnetic in r²SCAN, unlike the real metal; the moments lower that metal by about 40 meV per Y atom), black P (measured enthalpies usually start from red P or else from white P, which lies higher), O₂ molecules and trigonal Se.", "No lower state came from starting with parallel or opposed spins."]}, "run_times": {"relaxation_and_ground_state": ["The learned potential PET-MAD, first guess at the structure, which DFT may not use (16 atoms): 11 s on 4 vCPUs (AMD EPYC).", "r²SCAN single point, 8 runs (16 atoms): from 16 s (98 k-points, light settings) to 84 s (98 k-points, spin-polarised, light settings) on 4 vCPUs (Intel Xeon), summing to 5.7 min.", "r²SCAN single point, 3 runs: from 13 s to 30 s (both of those: 32 atoms, 49 k-points, spin-polarised, light settings) on 16 vCPUs, summing to 73 s.", "r²SCAN relaxation (16 atoms, 5×5×5 k-mesh, 5 steps): 14 s on 16 vCPUs (AMD EPYC).", "r²SCAN single point with band energies (16 atoms, 5×5×5 k-mesh, bands at 90 k-points): 10 s on 16 vCPUs (AMD EPYC).", "Together these used 50 vCPU-minutes."]}}